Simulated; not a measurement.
{"formula": "Sr2PtCu", "space_group": "P2_1/m", "property": "plasma frequency and Fermi velocity", "method": {"name": "r²SCAN", "program": "The DFT code and BoltzTraP2 26.3.1", "known_error": "In our tests on 28 metals, its plasma frequencies missed the measured ones by 13% in the median and were mostly too high, most of all in the magnets Fe and FeSn, at 1.7 and 2.6 times the measured."}, "notes": ["BoltzTraP2 interpolated the bands from 270 irreducible k-points. The sums over the Fermi surface are at 300 K, without spin–orbit coupling. The plasma frequency is Drude's, unscreened. All electrons are taken to have one mean free path λ, which isn't calculated. Correlations that make electrons heavier are left out."], "values": {"plasma_frequency_eV": 3.28, "rms_fermi_velocity_1e5_m_per_s": 5.58, "resistivity_times_mean_free_path_1e-16_ohm_m2": 27.5, "lowest_plasma_frequency_eV": 2.52, "highest_plasma_frequency_eV": 4.26, "resistivity_times_mean_free_path_along_best_axis_1e-16_ohm_m2": 17.5, "resistivity_times_mean_free_path_along_worst_axis_1e-16_ohm_m2": 44.1}, "structure": {"cell": {"a": 6.067, "b": 4.401, "c": 8.629, "beta": 109.81}, "sites": [["Sr", "2e", 0.2009, 0.25, 0.4252], ["Sr", "2e", 0.7188, 0.25, 0.934], ["Pt", "2e", 0.1619, 0.25, 0.7799], ["Cu", "2e", 0.6603, 0.25, 0.2795]], "relaxed_in": "r²SCAN", "starting_structure": "a calculated one from the Open Quantum Materials Database"}, "ground_state": {"method": "r²SCAN", "program": "dft", "energy_above_hull_meV_per_atom": 2, "magnetic_order": "none"}, "notes_on_the_results": {"notes": ["The plasma frequency is 4.26 eV along b, 2.78 at 7° from [101] and 2.52 at 14° from [10−1], with a root mean square of 3.28. On their own k-mesh, these sums have 0.36 states per eV and atom at the Fermi level.", "The resistivity times λ is 17.5 × 10⁻¹⁶ Ω m² along b, 34.1 at 2° from [101] and 44.1 at 19° from [10−1], with a harmonic mean of 27.5."]}, "run_times": {"this_property": ["r²SCAN single point with band energies, 3 runs (8 atoms, 240 k-points): from 15 s (bands at 320 k-points) to 18 s (bands at 104 k-points) on 16 vCPUs (AMD EPYC), summing to 49 s.", "BoltzTraP2, band interpolation and Boltzmann transport, 2 runs (8 atoms, 4 bands): 5 s (104 irreducible k-points) and 5 s (270 irreducible k-points) on 4 vCPUs (AMD EPYC).", "Together these used 14 vCPU-minutes."]}}